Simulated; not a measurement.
{"title": "F* + H* → HF(g), at two neighbouring atoms of a step's edge (C–F and C–H) on otherwise H-covered 4H-SiC(0001) with bilayer steps", "sort": "recombinative desorption", "process": "epitaxy on 4H-SiC from the vapour, or its doping, pretreatment or contamination", "equation": "F* + H* → HF(g)", "surface": "H-covered 4H-SiC(0001) with bilayer steps: the face that ends in Si, with a strip of the top bilayer, four zigzag chains wide, that runs along ⟨11-20⟩ and repeats every eight. The slab is two atomic layers thinner between the strips. The site is at the edge that ends in atoms with one dangling bond each. At the other edge, a top atom of Si is bonded to the lower terrace, and one of C bears two H. The terraces are far narrower than an off-axis wafer's, and only one of the polytype's two sorts of bilayer is on top. Each dangling bond bears H, except at the reacting site. The site is two neighbouring atoms of a step's edge (C and C), of which the first bears F and the second H. In the equation, * marks a group on the surface.", "series": [{"series": "recombinative desorption, as the face changes (reaction: F* + H* → HF(g); crystal: 4H-SiC; cover of the other sites: H)", "what_changes": "the face", "here": "(0001) with bilayer steps, at two neighbouring atoms of a step's edge (C–F and C–H)"}, {"series": "recombinative desorption, as the reaction changes (crystal: 4H-SiC; face: (0001) with bilayer steps; cover of the other sites: H; site: two neighbouring atoms of a step's edge)", "what_changes": "the reaction", "here": "F* + H* → HF(g), at two neighbouring atoms of a step's edge (C–F and C–H)"}, {"series": "recombinative desorption, as the site changes (reaction: F* + H* → HF(g); crystal: 4H-SiC; face: (0001) with bilayer steps; cover of the other sites: H)", "what_changes": "the site", "here": "at two neighbouring atoms of a step's edge (C–F and C–H)"}], "method": {"slab": "The slab has 6 atomic layers, and was built at the bulk's r²SCAN+rVV10 lattice constants. Its lowest two layers are held, as is the underside's ending of H. The top's reconstruction and cover were chosen, and weren't tested against others. For this record DFT relaxed all but the 96 held atoms of the slab's 224 (Si₈₀C₈₀H₆₃F), in a periodic cell of 12.30 by 21.30 Å at 90° (2.62 nm²) that is 20 Å high.", "dft": "Plane-wave PAW DFT in our DFT code, with a cutoff of 570 eV (around which the plane waves fade out), the single k-point (0.25, 0.25), Gaussian smearing of 0.02 eV and a dipole correction. Each gas is one molecule in a box, at the same cutoff. Structures were converged on r²SCAN+rVV10's own forces, to 0.03 eV/Å unless a doubt says otherwise, by our optimiser, in which a learned potential only chooses the next point. Each energy is then a single point with a search for lower electronic states, magnetic ones included. The values in HSE06-D3(BJ), rev-vdW-DF2 and RPBE are such single points on r²SCAN+rVV10's structures, and not those methods' own minima or saddles. RPBE has no dispersion term, so can put a state that dispersion binds, as it does a large adsorbed molecule, far too high.", "search": "Paths were searched with the potential PET-MAD (PET-MAD-S 1.6, learned from r²SCAN without spin), with D3(BJ) added. From 1 choice of reacting atoms it relaxed 95 poses with the bonds half made, tried to climb from 2 of them to saddles, and drove the bonds from 10 other starts, and found 11 paths, repeats included. One of the lowest paths was then tried in DFT. Each saddle has a negative curvature in DFT, and was followed down on both sides. A lower path, or another reaction altogether, may exist.", "zero_point_terms": "They are harmonic, from the vibrations of 12 atoms at and around the reacting bonds, with all the others held. Each is for r²SCAN+rVV10's own states, and needn't suit a method whose value is between others.", "warnings": "The optimiser's points go through the program's interface for dynamics, which can warn of a trajectory's energy whenever the search jumps to an unrelated structure. A real change of electronic state at a given structure shows against its single point, and is then listed as a doubt."}, "known_errors": ["This sort of step missed our check against measurements. Against 6 measured barriers to the desorption of H₂ from Si, Ge and diamond, and of HCl and HBr from Ge, with zero-point terms added and the lowest of our mechanisms for each, r²SCAN+rVV10 was off by 0.33 eV on average (15% of their mean size), and too high in 4. On the same structures the error was 0.34 eV (15%) in HSE06-D3(BJ), 0.43 eV (19%) in rev-vdW-DF2, 0.49 eV (21%) in RPBE. Of 8 differences over 0.3 eV between those cases, r²SCAN+rVV10 had the right sign in 8, and was off by 0.63 eV (39%) on average. Most of the references rest on desorption peaks with an assumed prefactor, and are uncertain by about 15%. The largest misses, on diamond, are each for one mechanism. ", "In 94 random steps of this kind, a second search with two to four times the tries found a path more than 0.1 eV lower, or one with no barrier, in 6, where barriers averaged 1.0 eV. Six slower ones hadn't ended, and neither search can find a mechanism that wasn't among its routes.", "On our structures, mostly of non-metals, VASP's single points repeated 133 of r²SCAN+rVV10's barriers to 0.008 eV on average (1% of their mean size), and 159 reaction energies to 0.012 eV (1%). A finer k-mesh moved such values by under 0.01 eV on average (under 1%), and by 0.17 eV at most.", "Energies are electronic ones, extrapolated to no smearing, with no zero-point, thermal or entropy terms and no spin–orbit coupling. They hold for this slab and coverage, and the slab's size wasn't varied for this case."], "doubts": ["Some of these results are doubtful; see the notes after them."], "reacting_bonds": {"site_and_mechanism": "the two groups join and leave", "bonds_to_form": ["F223–H224"], "bonds_to_break": ["C31–H224"], "bonds_free_to_break_or_stay": ["C30–F223"]}, "outcome": "One saddle was found on the path.", "values": [{"quantity": "barrier", "definition": "The energy of the saddle less that of the surface before the step. The path itself starts 0.86 eV above the latter, and no barrier between those two was calculated.", "eV": {"r²SCAN+rVV10": 3.17, "HSE06-D3(BJ)": 3.58, "rev-vdW-DF2": 3.04, "RPBE": 2.93}, "agreement": "The slab's 3 methods with dispersion span 0.54 eV, or 17% of r²SCAN+rVV10's value.", "zero_point_term_to_add_eV": {"r²SCAN+rVV10": -0.2}}, {"quantity": "reverse barrier", "definition": "The energy of the saddle less that of the path's end.", "eV": {"r²SCAN+rVV10": 0.85, "HSE06-D3(BJ)": 1.13, "rev-vdW-DF2": 0.54, "RPBE": 0.71}, "agreement": "The slab's 3 methods with dispersion span 0.59 eV, or 69% of r²SCAN+rVV10's value.", "zero_point_term_to_add_eV": {"r²SCAN+rVV10": -0.11}}, {"quantity": "reaction energy", "definition": "The energy of the products apart less that of the surface before the step. It's negative where the step releases energy. The surface after is the lowest of 2 relaxed forms.", "eV": {"r²SCAN+rVV10": 2.57, "HSE06-D3(BJ)": 2.66, "rev-vdW-DF2": 2.73, "RPBE": 2.24}, "agreement": "The slab's 3 methods with dispersion agree on the sign, and span 0.16 eV, or 6% of r²SCAN+rVV10's value. RPBE, without dispersion, has the same sign as r²SCAN+rVV10.", "zero_point_term_to_add_eV": {"r²SCAN+rVV10": -0.13}}, {"quantity": "reaction energy before anything leaves", "definition": "The energy of the path's end less that of the surface before the step.", "eV": {"r²SCAN+rVV10": 2.33, "HSE06-D3(BJ)": 2.46, "rev-vdW-DF2": 2.5, "RPBE": 2.22}, "agreement": "The slab's 3 methods with dispersion agree on the sign, and span 0.17 eV, or 7% of r²SCAN+rVV10's value. RPBE, without dispersion, has the same sign as r²SCAN+rVV10.", "zero_point_term_to_add_eV": {"r²SCAN+rVV10": -0.09}}, {"quantity": "desorption energy of what leaves", "definition": "The energy of the products apart less that of the path's end. It includes the surface's relaxation afterwards, and no barrier to it was searched for.", "eV": {"r²SCAN+rVV10": 0.24, "HSE06-D3(BJ)": 0.2, "rev-vdW-DF2": 0.24, "RPBE": 0.02}, "agreement": "The slab's 3 methods with dispersion agree on the sign, and span 0.04 eV, or 17% of r²SCAN+rVV10's value.", "zero_point_term_to_add_eV": {"r²SCAN+rVV10": -0.04}}], "rate_constants": {"about": "log₁₀ of rates in s⁻¹ over one saddle at one site, by harmonic transition-state theory. Each takes its method's energies, and r²SCAN+rVV10's quantum vibrations of the atoms that the zero-point terms cover, with those under 50 cm⁻¹ raised to that. The spread is that of the methods with dispersion. It isn't the whole error, since tunnelling, other paths, anharmonic motion and the other atoms' entropy are left out. None is given where a barrier is too low for the theory, or from a molecule that the method binds by under 3kT. They haven't been checked against measurements, and aren't rates of growth or etching.", "tables": [{"of": "From the surface before the step over the saddle.", "rates": [{"celsius": 1100, "log10_per_second": {"r²SCAN+rVV10": 3.3, "HSE06-D3(BJ)": 1.8, "rev-vdW-DF2": 3.8, "RPBE": 4.2}, "spread_in_decades": 2.0}, {"celsius": 1350, "log10_per_second": {"r²SCAN+rVV10": 5.1, "HSE06-D3(BJ)": 3.8, "rev-vdW-DF2": 5.5, "RPBE": 5.9}, "spread_in_decades": 1.7}, {"celsius": 1600, "log10_per_second": {"r²SCAN+rVV10": 6.4, "HSE06-D3(BJ)": 5.3, "rev-vdW-DF2": 6.7, "RPBE": 7.0}, "spread_in_decades": 1.4}]}]}, "states": {"about": "All of these are r²SCAN+rVV10's, unless a key names another method. An atom's number is its place in the cell, and a bonded neighbour is any atom within about 1.3 times the sum of the covalent radii, which at a saddle can be a mere contact. Energies count from the surface before the step, with any arriving gas far away. An imaginary wavenumber is from DFT's curvature along a direction that the optimiser's model gave, so its size is a lower limit. Stiff vibrations are the harmonic ones above 1300 cm⁻¹, of the atoms around the reacting bonds alone. Bader's charges are left out where their basins were doubtful, and on a slab with covalent bonds between like atoms, where their signs can mislead. Löwdin's are on another scale, and are too positive by the electrons that their orbitals miss, as their mean shows. Atoms' moments are Hirshfeld's. A slab's gap and edges are those of the whole thin slab at its k-points, surface states and underside included, so they aren't the material's own. Those points omit Γ, so they can overstate even the slab's gap, and serve only to compare states. Where a molecule has no bound empty level, its LUMO is a state of its box. The dipole is the whole cell's, and is positive where its positive end is on top.", "in_order": [{"state": "the surface before the step", "is": "a minimum", "energy_eV": 0.0, "lengths_Å": {"F223–H224": 3.08, "C31–H224": 1.1, "C30–F223": 1.45}, "stiff_vibrations_per_cm": [2175, 2185, 2193, 3018], "bonded_neighbours_Å": {"C30": "F223 1.45, Si15 1.89, Si14 1.89, Si46 1.90", "C31": "H224 1.10, Si15 1.87, Si16 1.87, Si47 1.88", "F223": "C30 1.45", "H224": "C31 1.10"}, "loewdin_charges_e": {"C30": -0.44, "C31": -0.95, "F223": -0.31, "H224": 0.22, "mean of all atoms": 0.04}, "gap_eV": {"r²SCAN+rVV10": 3.35, "HSE06-D3(BJ)": 3.97}, "band_edges_from_the_vacuum_eV": {"r²SCAN+rVV10": {"highest_filled": -6.0, "lowest_empty": -2.65}, "HSE06-D3(BJ)": {"highest_filled": -6.38, "lowest_empty": -2.41}}, "dipole_e_Å": -2.45}, {"state": "the path's start", "is": "a minimum", "energy_eV": 0.86, "lengths_Å": {"F223–H224": 2.55, "C31–H224": 1.1, "C30–F223": 2.78}, "other_bonds_since_the_reactants": "Si15–F223 formed, and Si15–C27 parted"}, {"state": "the saddle", "is": "a saddle", "energy_eV": 3.17, "lengths_Å": {"F223–H224": 1.23, "C31–H224": 1.32, "C30–F223": 2.84}, "angles_deg": {"C31–H224–F223": 145, "C30–F223–H224": 86}, "imaginary_wavenumber_per_cm": 1421, "stiff_vibrations_per_cm": [1441, 2184, 2195, 2232], "bonded_neighbours_Å": {"C30": "Si15 1.83, Si14 1.84, Si46 1.85", "C31": "H224 1.32, Si16 1.84, Si47 1.85, Si15 1.85", "F223": "H224 1.23, Si15 2.19", "H224": "F223 1.23, C31 1.32"}, "loewdin_charges_e": {"C30": -0.72, "C31": -0.95, "F223": -0.51, "H224": 0.34, "mean of all atoms": 0.04}, "moments_muB": {"cell": 0.0, "C30": 0.49, "C31": -0.19}, "gap_eV": {"r²SCAN+rVV10": 0.32, "HSE06-D3(BJ)": 0.72}, "dipole_e_Å": -2.67, "other_bonds_since_the_reactants": "Si15–F223 formed"}, {"state": "the path's end", "is": "a minimum", "energy_eV": 2.33, "lengths_Å": {"F223–H224": 0.94, "C31–H224": 1.99, "C30–F223": 4.38}, "stiff_vibrations_per_cm": [2183, 2193, 2201, 3651], "bonded_neighbours_Å": {"C30": "Si15 1.84, Si14 1.85, Si46 1.85", "C31": "Si15 1.85, Si16 1.85, Si47 1.86", "F223": "H224 0.94", "H224": "F223 0.94"}, "loewdin_charges_e": {"C30": -0.77, "C31": -0.8, "F223": -0.46, "H224": 0.46, "mean of all atoms": 0.04}, "moments_muB": {"cell": 2.0, "C30": 0.61, "C31": 0.55}, "gap_eV": {"r²SCAN+rVV10": 1.16, "HSE06-D3(BJ)": 1.81}, "dipole_e_Å": -2.64}, {"state": "the surface after the step", "is": "a minimum", "stiff_vibrations_per_cm": [2179, 2181, 2191], "bonded_neighbours_Å": {"C30": "Si15 1.84, Si14 1.85, Si46 1.85", "C31": "Si15 1.84, Si16 1.85, Si47 1.85"}, "loewdin_charges_e": {"C30": -0.78, "C31": -0.78, "mean of all atoms": 0.04}, "moments_muB": {"cell": 2.0, "C31": 0.61, "C30": 0.61, "Si15": 0.11}, "gap_eV": {"r²SCAN+rVV10": 1.61, "HSE06-D3(BJ)": 2.29}, "band_edges_from_the_vacuum_eV": {"r²SCAN+rVV10": {"highest_filled": -5.94, "lowest_empty": -4.33}, "HSE06-D3(BJ)": {"highest_filled": -6.32, "lowest_empty": -4.03}}, "dipole_e_Å": -2.42}, {"state": "the leaving gas", "is": "a molecule of HF", "lengths_Å": {"F223–H224": 0.92}, "stiff_vibrations_per_cm": [4093], "bonded_neighbours_Å": {"F223": "H224 0.92", "H224": "F223 0.92"}, "loewdin_charges_e": {"F223": -0.46, "H224": 0.53, "mean of all atoms": 0.04}, "homo_lumo_gap_eV": {"r²SCAN+rVV10": 9.74, "HSE06-D3(BJ)": 10.74}}]}, "structures": {"about": "Positions in Å of the reacting groups and the atoms that hold them, with the vacuum along +z. The slab is periodic in its plane, so two bonded atoms may be printed a cell apart. The minima and saddles are r²SCAN+rVV10's.", "the path's start": "Si14 3.11 8.74 12.76; Si15 6.18 9.65 13.11; Si16 9.23 8.79 12.76; C30 4.68 9.45 12.07; C31 7.76 9.79 12.14; Si46 4.63 9.73 10.24; Si47 7.69 9.76 10.26; F223 6.04 11.05 13.89; H224 8.08 10.82 12.38", "the saddle": "Si14 3.05 8.77 12.77; Si15 6.16 8.90 12.87; Si16 9.23 8.78 12.76; C30 4.61 9.43 12.06; C31 7.71 9.57 12.10; Si46 4.62 9.75 10.23; Si47 7.69 9.75 10.26; F223 6.43 10.93 13.64; H224 7.29 10.57 12.84", "the path's end": "Si14 3.06 8.78 12.76; Si15 6.14 8.78 12.78; Si16 9.25 8.77 12.77; C30 4.61 9.50 12.06; C31 7.69 9.50 12.06; Si46 4.61 9.75 10.23; Si47 7.69 9.76 10.23; F223 7.88 11.72 13.93; H224 7.75 11.11 13.23"}, "notes_on_the_results": {"doubts": ["As relaxed, the path's start differs from the surface as it was built and described: it has gained 1 Si–F bond and has lost 1 C–F bond and 1 Si–C bond.", "The path's start lies 0.86 eV above the surface before the step. No path up to it was converged, so a higher saddle may lie there.", "By the path's start, Si15–C27 parted too. The equation doesn't show that, and the energies include it.", "The total spin changes between the saddle and the path's end. The crossing between the spin states wasn't calculated, and may lie higher or slow the step.", "The program warned of the electronic state or energy of the path's end (changed order)."]}, "run_times": ["relaxations with the learned potential PET-MAD and D3(BJ) (224 atoms): 79 s on 8 vCPUs (AMD EPYC).", "search for the step's paths with the learned potential PET-MAD and D3(BJ) (224 atoms): 2,600 s on 16 vCPUs (AMD EPYC).", "r²SCAN+rVV10 relaxation in our DFT code, with the learned potential PET-MAD choosing the steps, 4 runs (222 to 224 atoms): 173 to 376 s each on 16 vCPUs (AMD EPYC, Intel Xeon).", "r²SCAN+rVV10 single point in our DFT code, with a search for lower electronic states, 11 runs (222 to 224 atoms): 238 to 1,170 s each on 16 vCPUs (AMD EPYC, Intel Xeon).", "r²SCAN+rVV10 search for saddles and their ends in our DFT code, with the learned potential PET-MAD choosing the steps, 2 runs (224 atoms): 2,736 to 3,647 s each on 16 vCPUs (AMD EPYC, Intel Xeon).", "r²SCAN+rVV10 relaxation of a molecule in our DFT code, with the learned potential PET-MAD choosing the steps (2 atoms): 56 s on 8 vCPUs (Intel Xeon).", "r²SCAN+rVV10 single point of a molecule in our DFT code, with a search for lower electronic states (2 atoms): 51 s on 8 vCPUs (Intel Xeon).", "rev-vdW-DF2 single point of a molecule in our DFT code, with a search for lower electronic states (2 atoms): 38 s on 8 vCPUs (Intel Xeon).", "RPBE single point of a molecule in our DFT code, with a search for lower electronic states (2 atoms): 21 s on 8 vCPUs (Intel Xeon).", "HSE06-D3(BJ) single point of a molecule in our DFT code, with a search for lower electronic states (2 atoms): 33 s on 8 vCPUs (Intel Xeon).", "rev-vdW-DF2 single point in our DFT code, with a search for lower electronic states (224 atoms): 131 s on 16 vCPUs (AMD EPYC).", "RPBE single point in our DFT code, with a search for lower electronic states (224 atoms): 111 s on 16 vCPUs (AMD EPYC).", "HSE06-D3(BJ) single point in our DFT code, with a search for lower electronic states (224 atoms): 27 s on one H200.", "rev-vdW-DF2 single points on 3 structures in our DFT code, with a search for lower electronic states (224 atoms): 592 s on 16 vCPUs (AMD EPYC).", "RPBE single points on 3 structures in our DFT code, with a search for lower electronic states (224 atoms): 587 s on 16 vCPUs (AMD EPYC).", "HSE06-D3(BJ) single points on 3 structures in our DFT code, with a search for lower electronic states (224 atoms): 3,200 s on 16 vCPUs (AMD EPYC).", "r²SCAN+rVV10 force constants by finite differences in our DFT code, 4 runs (222 to 224 atoms): 1,345 to 7,981 s each on 16 vCPUs (AMD EPYC, Intel Xeon).", "r²SCAN+rVV10 force constants by finite differences in our DFT code (2 atoms): 92 s on 8 vCPUs (Intel Xeon)."]}